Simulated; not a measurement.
{"formula": "La6GeSe4", "space_group": "Cmcm", "property": "Bader charges", "method": {"name": "r²SCAN+rVV10, with Bader's analysis of the density", "program": "our DFT code", "known_error": "In our tests on over 100 crystals, our DFT code's and VASP's mean charges of an element differed by 0.01 e in the median, and by about 0.3 e at most, in perchlorates, where our DFT code's match a calculation with all the electrons."}, "notes": ["Sites are numbered by element in the order of the structure's list, and are given only where an element's atoms differ by 0.05 e or more.", "A Bader charge is not an oxidation state: in a salt it's usually smaller, and in an alloy it also counts how the atoms share the space.", "Our own script averages the atoms' charges, and gives any maximum of the density on a bond between two like atoms of a non-metal or metalloid to those atoms.", "Electrons between the atoms, as in an electride, count as an atom's unless the density has a maximum there."], "caution": "The crystal's structure or ground state is in some doubt; see the notes after the results.", "values": {"mean_charges_e": {"La": 1.36, "Ge": -2.07, "Se": -1.53}, "charges_of_unlike_sites_e": {"La1": 1.56, "La2": 1.26, "La3": 1.45, "La4": 1.22}, "mean_basin_volumes_Å3": {"La": 26.1, "Ge": 39.3, "Se": 32.4}}, "structure": {"cell": {"a": 4.292, "b": 14.027, "c": 21.628}, "sites": [["La", "4a", 0, 0, 0], ["La", "4c", 0, 0.1755, 0.25], ["La", "8f", 0, 0.2716, 0.5898], ["La", "8f", 0, 0.4431, 0.1679], ["Ge", "4c", 0, 0.8298, 0.25], ["Se", "8f", 0, 0.0855, 0.1262], ["Se", "8f", 0, 0.3606, 0.0393]], "relaxed_in": "r²SCAN+rVV10", "starting_structure": "a calculated one from the Alexandria database"}, "ground_state": {"method": "r²SCAN+rVV10", "program": "our DFT code", "energy_above_hull_meV_per_atom": 68, "magnetic_order": "ferromagnetic", "kind_of_order_is_decided_in_this_method": false}, "notes_on_the_results": {"notes": ["The remaining notes are on the crystal's structure and ground state.", "DFT often gives a metal weak moments that the real one lacks, so this one's may not be real."]}, "run_times": {"this_property": ["Our DFT code, r²SCAN+rVV10 single point with Bader charges (22 atoms, 160 k-points, spin-polarised): 5.5 min on 16 vCPUs (Intel Xeon)."]}}